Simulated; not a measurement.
{"formula": "Li2PbSnCl8", "space_group": "P-1", "property": "orbital make-up of the electronic states", "method": {"name": "r²SCAN+rVV10, with Löwdin's projections of the states", "program": "our DFT code", "known_error": "In our tests on 61 crystals, our DFT code and VASP agreed within 0.05 eV on a centre and 1 point on a share nine times in ten, but another choice of orbitals often changes a share by 10 to 60% of itself, and typically moves a centre by 0.1 eV, or by 0.3 for an early metal's d and 0.7 for a metal's p."}, "notes": ["Our DFT code projects the states on free atoms' orbitals, made orthogonal by Löwdin's method, and our own script averages over energy, so counts and shares are approximate.", "A shell's centre is the mean energy of the middle 80% of its filled states, over all its element's atoms, and its marks are the means around their 10% and 90% points. Its count includes its share of the bonds, so a formally empty shell has one too.", "Energies are from the valence-band top, and states are counted down to −17 eV. A shell may have gaps between its marks, so its centre is a mean and needn't be a level. Weight in a distant band can pull a mark far out, and the centre too.", "The shares of the highest filled and the lowest empty state are means over any states that are degenerate with them. Those within 0.3 eV can differ, since a flatter band nearby can outweigh that state.", "The rest of the states lies in shells that aren't named, such as most elements' outer s, or in no orbital, as between the atoms. Most metals' empty p shells aren't projected on, so their neighbours' counts and shares take in part of that weight.", "These states are calculated without spin–orbit coupling, which would split Pb 6p and Sn 5p.", "The remaining notes are on the crystal's structure and ground state.", "Without spin–orbit coupling, the gap in r²SCAN+rVV10 of a halide of Tl or Pb is typically about 10% too narrow."], "values": {"filled_shells": {"Pb 6s": {"electrons_per_atom": 2.0, "centre_eV": -5.87, "lower_mark_eV": -7.4, "upper_mark_eV": -0.3}, "Pb 6p": {"electrons_per_atom": 1.2, "centre_eV": null, "lower_mark_eV": null, "upper_mark_eV": -1.7}, "Sn 5s": {"electrons_per_atom": 1.1, "centre_eV": -8.31, "lower_mark_eV": -15.3, "upper_mark_eV": -6.4}, "Sn 5p": {"electrons_per_atom": 1.8, "centre_eV": null, "lower_mark_eV": null, "upper_mark_eV": -3.5}, "Cl 3p": {"electrons_per_atom": 5.5, "centre_eV": -1.84, "lower_mark_eV": -3.8, "upper_mark_eV": -0.7}}, "shares_within_0.3_eV_of_the_valence_band_top_percent": {"Cl 3p": 84, "Pb 6s": 15, "the rest": 1}, "shares_within_0.3_eV_of_the_conduction_band_bottom_percent": {"Cl 3p": 50, "Sn 5s": 42, "Pb 6p": 1, "the rest": 7}, "shares_of_the_highest_filled_state_percent": {"Cl 3p": 84, "Pb 6s": 15, "the rest": 1}, "shares_of_the_lowest_empty_state_percent": {"Cl 3p": 48, "Sn 5s": 41, "Pb 6s": 1, "the rest": 10}}, "structure": {"cell": {"a": 6.233, "b": 6.412, "c": 8.222, "alpha": 69.7, "beta": 90.24, "gamma": 79.47}, "sites": [["Li", "2i", 0.468, 0.3359, 0.1865], ["Pb", "1a", 0, 0, 0], ["Sn", "1b", 0, 0, 0.5], ["Cl", "2i", 0.0903, 0.2707, 0.2145], ["Cl", "2i", 0.1405, 0.2166, 0.6534], ["Cl", "2i", 0.3556, 0.762, 0.531], ["Cl", "2i", 0.4264, 0.73, 0.0665]], "relaxed_in": "r²SCAN+rVV10", "starting_structure": "a calculated one from the Alexandria database"}, "ground_state": {"method": "r²SCAN+rVV10", "program": "our DFT code", "energy_above_hull_meV_per_atom": 64, "magnetic_order": "none"}, "notes_on_the_results": {"notes": ["Part of Pb 6p lies far down, among the s bands, which pull its lower mark down to −14.2 eV, and can pull its centre too, which comes out at −4.13 eV, so neither is given as a value.", "Part of Sn 5p lies far down, among the s bands, which pull its lower mark down to −14.6 eV, and can pull its centre too, which comes out at −7.41 eV, so neither is given as a value."]}, "run_times": {"this_property": ["Our DFT code, r²SCAN+rVV10 single point with density of states (12 atoms, 80 k-points, 720-point k-mesh for the density of states): 55 s on 16 vCPUs (Intel Xeon)."]}}